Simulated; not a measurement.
{"title": "Selective deposition: a molecule's loss from a full layer of FC₆H₄NH₂ [4-fluoroaniline] on amorphous HfO₂ with 6.7 OH per nm², by heat", "notation": "A star marks what is bound to the surface. Where an atom or a bond is called the face's, it may be the layer's.", "scope": "Only a few sorts of loss were searched, and “the by-product” is whatever leaves the layer. The molecule's going back as it came isn't among them. A step that takes a proton of the face's was tried only for a molecule with one nearby. No other isomer of what leaves was searched.", "series": [{"series": "Selective deposition: a molecule's loss from a layer of FC₆H₄NH₂ [4-fluoroaniline] on each surface, by heat", "what_changes": "the surface"}, {"series": "Selective deposition: a molecule's loss from a layer of each inhibitor on amorphous HfO₂ with 6.7 OH per nm², by heat", "what_changes": "the inhibitor"}], "method": {"slab": "The slab was cut from a glass that the learned potential PET-MAD-S 1.6 quenched from the melt, and that r²SCAN+rVV10 relaxed to zero stress. Its lower part is held, and carries three split water molecules. That potential placed the water, and annealed the slab, and r²SCAN+rVV10 then chose among several forms. It carries a layer of C₆H₅NF from FC₆H₄NH₂, held by N–Hf bonds, in place of some of the face's OH (FC₆H₄NH₂ + OH* → C₆H₅NF* + H₂O), with 4 in the cell, or 3.3 per nm². Learned potentials proposed that packing, and it's full by our own criterion. For each sort of loss up to three molecules were tried, from the half that the potential finds better held (or the nearest pairs, for a disulfide), and the easiest is given. A weaker one may go sooner, and the last ones later. For this record DFT relaxed all but the 49 held atoms of the slab's 149 (Hf₂₈C₂₄H₃₀N₄O₅₉F₄), in a periodic cell of 11.05 by 10.82 Å at 92° (1.19 nm²) that is 32.5 Å high.", "dft": "Plane-wave PAW DFT, with a cutoff of 570 eV (around which the plane waves fade out), the Γ point alone, Gaussian smearing of 0.01 eV and a dipole correction. Each gas is one molecule in a box, at the same cutoff. Structures were converged on r²SCAN+rVV10's own forces, to 0.03 eV/Å unless a doubt says otherwise, by our optimiser, in which a learned potential only chooses the next point. Each energy is then a single point with a search for lower electronic states, magnetic ones included. The values in HSE06-D3(BJ), optB88-vdW, rev-vdW-DF2 and ωB97M-V are such single points on r²SCAN+rVV10's structures, and not those methods' own minima or saddles.", "search_for_reactions": "The sorts of reaction were chosen by rule, from the molecule's groups and the face's sites. Each was searched with the potential PET-MAD (PET-MAD-S 1.6, learned from r²SCAN without spin), with D3(BJ) added, from many conformers at a few sites of each kind, by climbing from half-made bonds and by driving them. DFT followed the likeliest paths of the likeliest sorts, going by their tops and by how firmly their products are held. A product is its own path's, and a lower one may lie at another site. A saddle has a negative curvature in DFT, and was followed down on both sides. No barrier was searched for between the layer and a path's own start. A lower path, or another reaction altogether, may exist.", "warnings": "The optimiser's points go through the program's interface for dynamics, which can warn of a trajectory's energy whenever the search jumps to an unrelated structure. A real change of electronic state at a given structure shows against its single point, and is then listed as a doubt.", "states": "All of these are r²SCAN+rVV10's, unless a key names another method. An atom's number is its place in the cell, and a bonded neighbour is any atom within about 1.3 times the sum of the covalent radii, which at a saddle can be a mere contact. Energies count from the surface before the step, with any arriving gas far away. An imaginary wavenumber is from DFT's curvature along a direction that the optimiser's model gave, so its size is a lower limit. A slab's gap and edges are those of the whole thin slab at its k-points, surface states and underside included, so they aren't the material's own. Where a molecule has no bound empty level, its LUMO is a state of its box. The dipole is the whole cell's, and is positive where its positive end is on top. Lists of vibrations hold the other atoms still, and so can give a smaller imaginary one. Positions are those of the molecule and the atoms that hold it, with the vacuum along +z."}, "known_errors": ["This method's transition states missed our check against measurements: r²SCAN+rVV10 put 18 of 19, mostly of small molecules on silicon and metals, lower against the gas than experiments do, and was off by 0.38 eV on average (76% of their mean size, or 3.7 decades in a rate at 250 °C), and rev-vdW-DF2 by 0.30 eV (59%). A second check judged r²SCAN+rVV10's mean errors by pass marks that we fixed beforehand. Its measurements are mostly of small molecules, and its desorptions mostly of weakly bound ones, near 200 K. The 55 free-energy barriers to desorption from metals were 22% off, mostly too high, which passes, but is no better than guessing one value for all (rev-vdW-DF2 was 30% off, mostly too low, and misses). Without Au and Ag r²SCAN+rVV10's error is 32%, which would miss. The 31 on bare oxides and graphite were 18% off, which passes (rev-vdW-DF2 was 29% off, and misses). The 20 prefactors of desorption were 1.5 decades off, mostly too high, which only just passes, but is no better than guessing one value for all. The 16 free-energy barriers to a first reaction on metals were 26% off, mostly too low, which misses (rev-vdW-DF2 was 26% off, mostly too low, and misses). The 14 free-energy barriers to a layer's decomposition on metals were 51% off, mostly too high, which misses, and is no better than guessing one value for all (rev-vdW-DF2 was 50% off, and misses). The worst was four times too high, in a perfect layer that left its fragments no free site, and 3 more layers gave no value. The 10 chances that a precursor reacts at a collision were 4.2 decades off, too high in 8, which misses, and is no better than guessing one value for all (rev-vdW-DF2 was 4.0 decades off, too high in 8, and misses). About half of those references are our estimates from the dose that saturates a face, whereas the calculation is for its best site. The 12 chances that H₂ or CH₄ reacts at a collision with a metal were 1.6 decades off, too high in 12, which passes (rev-vdW-DF2 was 1.0 decades off, too high in 10, and passes). The 43 full layers' densities were 27% off, which misses. On metals the outcome was right for 42 of 43 molecules that react on heating, and 18 of 27 that leave whole, which misses. Another 5 of its slowest cases hadn't ended. No rate was checked for a precursor of Mo, Ru or Hf, on a native oxide, or for any precursor on a layer.", "Outside the rates, energies are electronic ones, extrapolated to no smearing, with no zero-point, thermal or entropy terms and no spin–orbit coupling. They hold for this slab and coverage, and the slab's size wasn't varied for this case.", "The layer is one small, perfect patch, and its neighbours' rearranging adds noise to every energy. A molecule beside a gap, a step or an earlier loss may go much sooner. One that has made further bonds to the face or to its neighbours, which this layer leaves out, may go much later.", "These are calculated steps on ideal slabs, and no forecast of whether or where a film grows, even where the methods agree. A rule that we built on such steps called 22 of 50 published cases of selective deposition rightly (44%), where always saying “no selectivity” gets 25."], "doubts": ["This is one patch of 1.2 nm² of one glass, whose sites differ from each other and from other patches'."], "reactions": [{"sort": "desorption of a molecule that has taken a proton back", "equation": "FC₆H₄NH₂* → FC₆H₄NH₂", "reacting_bonds": {"where_the_path's_search_began": "from its site, for the second molecule that was tried", "bonds_to_break": ["N124–Hf70"]}, "outcome": "One saddle was found on the path.", "doubts": ["Some of these results are doubtful; see the notes after them."], "values": [{"quantity": "energy of the highest saddle, from the surface before it", "eV": {"r²SCAN+rVV10": 0.43, "HSE06-D3(BJ)": 0.41, "optB88-vdW": 0.37, "rev-vdW-DF2": 0.35, "ωB97M-V": 0.46}, "agreement": "The slab's 5 methods with dispersion agree on the sign, and span 0.11 eV, or 26% of r²SCAN+rVV10's value."}, {"quantity": "reaction energy with all the products on the surface, from the surface before it", "eV": {"r²SCAN+rVV10": -0.03, "HSE06-D3(BJ)": -0.04, "optB88-vdW": -0.06, "rev-vdW-DF2": -0.06, "ωB97M-V": -0.03}, "agreement": "The slab's 5 methods with dispersion agree on the sign, and span 0.03 eV."}, {"quantity": "reaction energy with the by-product in the gas, from the surface before it", "eV": {"r²SCAN+rVV10": 1.27, "HSE06-D3(BJ)": 1.38, "optB88-vdW": 1.33, "rev-vdW-DF2": 1.06, "ωB97M-V": 1.37}, "agreement": "The slab's 5 methods with dispersion agree on the sign, and span 0.32 eV, or 25% of r²SCAN+rVV10's value."}, {"quantity": "desorption energy of the by-product, which includes the surface's relaxation afterwards, with no barrier searched for", "eV": {"r²SCAN+rVV10": 1.31, "HSE06-D3(BJ)": 1.42, "optB88-vdW": 1.4, "rev-vdW-DF2": 1.13, "ωB97M-V": 1.41}, "agreement": "The slab's 5 methods with dispersion agree on the sign, and span 0.29 eV, or 22% of r²SCAN+rVV10's value."}], "states": [{"state": "the path's start", "is": "a minimum", "energy_eV": 0.0, "lengths_Å": {"N124–Hf70": 2.48}}, {"state": "the saddle", "is": "a saddle", "energy_eV": 0.43, "lengths_Å": {"N124–Hf70": 3.49}, "imaginary_wavenumber_per_cm": 42, "bonded_neighbours_Å": {"Hf70": "O96 1.95, O56 1.98, O78 2.07, O61 2.12, O67 2.15", "N124": "H97 1.01, H132 1.01, C125 1.40"}, "bader_charges_e": {"Hf70": 2.67, "N124": -1.15}, "gap_eV": {"r²SCAN+rVV10": 2.81, "HSE06-D3(BJ)": 3.58}, "dipole_e_Å": -0.12}, {"state": "the path's end", "is": "a minimum", "energy_eV": -0.03, "lengths_Å": {"N124–Hf70": 3.89}, "bonded_neighbours_Å": {"Hf70": "O96 1.96, O56 1.97, O78 2.06, O61 2.12, O67 2.15", "N124": "H132 1.02, H97 1.02, C125 1.42, Hf69 2.47"}, "bader_charges_e": {"Hf70": 2.66, "N124": -1.13}, "gap_eV": {"r²SCAN+rVV10": 2.56, "HSE06-D3(BJ)": 3.34}, "dipole_e_Å": 0.0, "other_bonds_since_the_reactants": "Hf69–N124 formed"}, {"state": "the surface after the step", "is": "a minimum", "bonded_neighbours_Å": {"Hf70": "O96 1.95, O56 1.97, O78 2.08, O61 2.11, O67 2.14"}, "bader_charges_e": {"Hf70": 2.66}, "gap_eV": {"r²SCAN+rVV10": 2.55, "HSE06-D3(BJ)": 3.33}, "band_edges_from_the_vacuum_eV": {"r²SCAN+rVV10": {"highest_filled": -5.16, "lowest_empty": -2.61}, "HSE06-D3(BJ)": {"highest_filled": -5.6, "lowest_empty": -2.27}}, "dipole_e_Å": -0.02}, {"state": "the leaving gas", "is": "a molecule of C₆H₆NF", "bonded_neighbours_Å": {"N124": "H97 1.01, H132 1.01, C125 1.39"}, "bader_charges_e": {"N124": -1.14}, "homo_lumo_gap_eV": {"r²SCAN+rVV10": 3.95, "HSE06-D3(BJ)": 4.75}}], "vibrations_at_its_top": {"method": "r²SCAN+rVV10, harmonic, with imaginary wavenumbers written as negative", "moving_atoms": "C6H6FN", "zero_point_energy_less_the_reactants_eV": -0.04, "wavenumbers_per_cm": [3578, 3488, 3188, 3166, 3150, 3144, 1648, 1640, 1635, 1535, 1466, 1379, 1322, 1288, 1242, 1170, 1151, 1093, 1026, 953, 936, 863, 846, 809, 783, 737, 705, 652, 513, 470, 441, 428, 368, 335, 321, 188, 97, 62, 58, 44, 30, -49]}, "positions_Å": {"the saddle": "O56 6.77 6.86 13.42; O61 8.29 4.68 14.86; O67 7.83 8.69 14.91; Hf70 7.47 6.59 15.26; O78 9.50 6.79 15.60; O96 6.04 6.21 16.53; H97 7.65 8.63 18.16; N124 8.63 8.53 17.92; C125 9.33 7.70 18.81; C126 8.68 6.67 19.49; C127 9.37 5.85 20.37; C128 10.72 6.07 20.56; F129 11.39 5.31 21.45; C130 11.41 7.06 19.88; C131 10.71 7.88 19.00; H132 9.05 9.45 17.82; H133 7.61 6.52 19.35; H134 8.87 5.07 20.92; H135 12.46 7.22 20.07; H136 11.23 8.65 18.45", "the surface after the step": "O56 6.76 6.87 13.41; O61 8.29 4.68 14.87; O67 7.82 8.67 14.95; Hf70 7.45 6.58 15.24; O78 9.48 6.81 15.64; O96 6.03 6.22 16.52"}, "notes_on_the_results": {"doubts": ["At the saddle none of the step's own bonds is clearly forming or breaking: each is either well beyond a bond's length or little changed by the unstable mode, in which H132 moves most. So it's either a very loose saddle or that of another motion on the way, such as a group's turning. Values that rest on it are this path's, and a better path may lie lower."]}}, {"sort": "leaving with a proton of the face's", "equation": "C₆H₅FN* + H* → FC₆H₄NH₂", "reacting_bonds": {"where_the_path's_search_began": "with the proton of an OH bonded to two Hf, for the first molecule that was tried", "bonds_to_form": ["H95–N137"], "bonds_to_break": ["O71–H95"], "bonds_free_to_break_or_stay": ["N137–Hf72", "N137–Hf73", "C138–Hf72"]}, "outcome": "One saddle was found on the path.", "values": [{"quantity": "energy of the highest saddle, from the surface before it", "eV": {"r²SCAN+rVV10": 1.13, "HSE06-D3(BJ)": 1.18, "optB88-vdW": 1.04, "rev-vdW-DF2": 1.02, "ωB97M-V": 1.29}, "agreement": "The slab's 5 methods with dispersion agree on the sign, and span 0.27 eV, or 24% of r²SCAN+rVV10's value."}, {"quantity": "reaction energy with all the products on the surface, from the surface before it", "eV": {"r²SCAN+rVV10": 0.65, "HSE06-D3(BJ)": 0.67, "optB88-vdW": 0.55, "rev-vdW-DF2": 0.57, "ωB97M-V": 0.72}, "agreement": "The slab's 5 methods with dispersion agree on the sign, and span 0.17 eV, or 26% of r²SCAN+rVV10's value."}, {"quantity": "reaction energy with the by-product in the gas, from the surface before it", "eV": {"r²SCAN+rVV10": 1.66, "HSE06-D3(BJ)": 1.8, "optB88-vdW": 1.61, "rev-vdW-DF2": 1.41, "ωB97M-V": 1.78}, "agreement": "The slab's 5 methods with dispersion agree on the sign, and span 0.39 eV, or 23% of r²SCAN+rVV10's value."}, {"quantity": "desorption energy of the by-product, which includes the surface's relaxation afterwards, with no barrier searched for", "eV": {"r²SCAN+rVV10": 1.01, "HSE06-D3(BJ)": 1.14, "optB88-vdW": 1.07, "rev-vdW-DF2": 0.85, "ωB97M-V": 1.07}, "agreement": "The slab's 5 methods with dispersion agree on the sign, and span 0.29 eV, or 29% of r²SCAN+rVV10's value."}], "states": [{"state": "the saddle", "is": "a saddle", "energy_eV": 1.13, "lengths_Å": {"H95–N137": 1.36, "O71–H95": 1.24, "N137–Hf72": 2.36, "N137–Hf73": 3.07, "C138–Hf72": 2.95}, "angles_deg": {"O71–H95–N137": 166, "Hf72–N137–H95": 111, "Hf73–N137–H95": 48}, "imaginary_wavenumber_per_cm": 1264, "bonded_neighbours_Å": {"O71": "H95 1.24, Hf73 2.07, Hf55 2.09", "Hf72": "O59 1.96, O63 1.98, O75 2.10, O66 2.16, O67 2.39, N137 2.36", "Hf73": "O51 1.90, O66 2.06, O58 2.07, O71 2.07, O93 2.36, N111 2.29", "H95": "O71 1.24, N137 1.36", "N137": "H145 1.02, H95 1.36, C138 1.43, Hf72 2.36", "C138": "C139 1.40, C144 1.40, N137 1.43"}, "bader_charges_e": {"O71": -1.31, "Hf72": 2.63, "Hf73": 2.62, "H95": 0.56, "N137": -1.3, "C138": 0.31}, "gap_eV": {"r²SCAN+rVV10": 2.61, "HSE06-D3(BJ)": 3.4}, "dipole_e_Å": 0.06}, {"state": "the path's end", "is": "a minimum", "energy_eV": 0.65, "lengths_Å": {"H95–N137": 1.03, "O71–H95": 2.35, "N137–Hf72": 2.43, "N137–Hf73": 3.48, "C138–Hf72": 3.12}, "bonded_neighbours_Å": {"O71": "Hf55 1.97, Hf73 2.00", "Hf72": "O59 1.95, O63 1.99, O75 2.09, O66 2.09, O67 2.31, N137 2.43", "Hf73": "O51 1.91, O71 2.00, O66 2.07, O58 2.13, O93 2.41, N111 2.30", "H95": "N137 1.03", "N137": "H145 1.02, H95 1.03, C138 1.45, Hf72 2.43", "C138": "C144 1.39, C139 1.39, N137 1.45"}, "bader_charges_e": {"O71": -1.29, "Hf72": 2.63, "Hf73": 2.62, "H95": 0.43, "N137": -1.21, "C138": 0.28}, "gap_eV": {"r²SCAN+rVV10": 2.34, "HSE06-D3(BJ)": 3.13}, "dipole_e_Å": 0.11}, {"state": "the surface after the step", "is": "a minimum", "bonded_neighbours_Å": {"O71": "Hf55 1.97, Hf73 2.02", "Hf72": "O66 1.93, O59 1.96, O63 2.03, O75 2.10, O67 2.19", "Hf73": "O71 2.02, O66 2.04, O58 2.07, O51 2.07, O93 2.31, N111 2.31"}, "bader_charges_e": {"O71": -1.3, "Hf72": 2.62, "Hf73": 2.66}, "gap_eV": {"r²SCAN+rVV10": 2.5, "HSE06-D3(BJ)": 3.3}, "band_edges_from_the_vacuum_eV": {"r²SCAN+rVV10": {"highest_filled": -4.98, "lowest_empty": -2.48}, "HSE06-D3(BJ)": {"highest_filled": -5.41, "lowest_empty": -2.1}}, "dipole_e_Å": -0.01, "other_bonds_since_the_reactants": "Hf52–O66 parted"}]}], "rates": {"about": "Rates are by transition-state theory, from each named method's energies on r²SCAN+rVV10's structures, with a value for each temperature. The spread is the range of the methods' logarithms. rev-vdW-DF2 and optB88-vdW are close kin, so their agreement shows little. Gases are ideal, with their translation, rigid rotation, symmetry number and spin. Calculated vibrations are r²SCAN+rVV10's harmonic ones, of the whole molecule and of the surface's light atoms that it engages. A small imaginary one counts as real, and any under 50 cm⁻¹ is raised to that. Estimated vibrations come from a rule of ours, which turns a gas's rigid motions into soft vibrations and is fitted to calculated ones, so their prefactors are only typical ones. On 919 calculated states, most of them outside that fit, it misses the free energy's thermal part by 12% on average (about 13-fold in a rate at 280 °C), and by far more with bulky ligands, so it's shifted to match a like calculated state where there is one. Every site is taken to cover 0.2 nm², to match the calculated one, to ignore its neighbours and to trap each molecule that strikes it while it's empty. Desorption follows from that by detailed balance. “At once” marks a constant over kT/h, about 10¹³ s⁻¹, where this theory fails and no spread is given. A reaction's rate is how fast an unreacted site is converted for good, if that were its only reaction. A layer's group that leaves as a molecule counts as lost only once it's in the gas. Tunnelling, other conformers and a weakly bound molecule's free gliding are left out, so the spread isn't the whole error. These are single steps on an ideal face, and not rates of growth.", "celsius": [150, 250, 350, 450], "reactions": [{"equation": "FC₆H₄NH₂* → FC₆H₄NH₂", "vibrations": "calculated", "over_its_transition_state": {"log10_prefactor_per_second_at_250_C": 13.3, "arrhenius_activation_energy_eV_at_250_C": {"r²SCAN+rVV10": 0.42, "rev-vdW-DF2": 0.34, "optB88-vdW": 0.36, "HSE06-D3(BJ)": 0.4, "ωB97M-V": 0.45}, "log10_rate_constant_per_second": {"r²SCAN+rVV10": [8.3, 9.3, 9.9, 10.4], "rev-vdW-DF2": [9.3, 10.0, 10.6, 10.9], "optB88-vdW": [9.1, 9.9, 10.4, 10.8], "HSE06-D3(BJ)": [8.6, 9.5, 10.1, 10.6], "ωB97M-V": [8.0, 9.0, 9.7, 10.2], "spread": [1.3, 1.0, 0.9, 0.7]}}, "log10_reverse_rate_constant_per_second": {"r²SCAN+rVV10": [8.1, 9.1, 9.8, 10.3], "rev-vdW-DF2": [8.7, 9.6, 10.2, 10.6], "optB88-vdW": [8.5, 9.4, 10.1, 10.5], "HSE06-D3(BJ)": [8.3, 9.3, 9.9, 10.4], "ωB97M-V": [7.8, 8.9, 9.6, 10.1], "spread": [0.9, 0.7, 0.6, 0.5]}, "desorption_of_its_by_product": {"log10_prefactor_per_second_at_250_C": 18.1, "arrhenius_activation_energy_eV_at_250_C": {"r²SCAN+rVV10": 1.18, "rev-vdW-DF2": 1.0, "optB88-vdW": 1.27, "HSE06-D3(BJ)": 1.3, "ωB97M-V": 1.28}, "log10_rate_constant_per_second": {"r²SCAN+rVV10": [4.0, 6.7, 8.5, 9.8], "rev-vdW-DF2": [6.1, 8.4, 10.0, 11.1], "optB88-vdW": [2.9, 5.8, 7.8, 9.2], "HSE06-D3(BJ)": [2.6, 5.6, 7.6, 9.0], "ωB97M-V": [2.8, 5.7, 7.7, 9.1], "spread": [3.5, 2.8, 2.4, 2.1]}}, "log10_rate_per_site_per_second_if_it_were_the_only_reaction": {"r²SCAN+rVV10": [3.8, 6.5, 8.3, 9.5], "rev-vdW-DF2": [6.0, 8.3, 9.8, 10.6], "optB88-vdW": [2.8, 5.7, 7.6, 9.0], "HSE06-D3(BJ)": [2.4, 5.4, 7.4, 8.8], "ωB97M-V": [2.6, 5.5, 7.5, 8.8], "spread": [3.6, 2.9, 2.4, 1.8]}}, {"equation": "C₆H₅FN* + H* → FC₆H₄NH₂", "vibrations": "estimated", "over_its_transition_state": {"log10_prefactor_per_second_at_250_C": 13.3, "log10_rate_constant_per_second": {"r²SCAN+rVV10": [0.7, 3.1, 4.7, 5.9], "rev-vdW-DF2": [1.9, 4.1, 5.6, 6.7], "optB88-vdW": [1.7, 3.9, 5.4, 6.5], "HSE06-D3(BJ)": [0.1, 2.6, 4.3, 5.6], "ωB97M-V": [-1.3, 1.5, 3.4, 4.8], "spread": [3.2, 2.6, 2.2, 1.9]}}, "log10_rate_per_site_per_second_if_it_were_the_only_reaction": {"r²SCAN+rVV10": [-0.4, 2.9, 4.7, 5.9], "rev-vdW-DF2": [1.8, 4.1, 5.6, 6.7], "optB88-vdW": [0.2, 3.4, 5.3, 6.5], "HSE06-D3(BJ)": [-2.1, 1.7, 4.1, 5.5], "ωB97M-V": [-1.9, 1.4, 3.4, 4.8], "spread": [3.9, 2.7, 2.2, 1.9]}}]}, "run_times": ["r²SCAN+rVV10 relaxation, with the learned potential PET-MAD choosing the steps, 4 runs (135 to 149 atoms): 138 to 868 s each on 16 vCPUs (Intel Xeon).", "r²SCAN+rVV10 single point, with a search for lower electronic states, 12 runs (135 to 149 atoms): 271 to 1,065 s each on 16 vCPUs (AMD EPYC, Intel Xeon).", "search for the step's paths with the learned potential PET-MAD and D3(BJ), 2 runs (149 atoms): 1,536 to 2,095 s each on 32 vCPUs (Intel Xeon).", "r²SCAN+rVV10 search for saddles and their ends in the DFT code, with the learned potential PET-MAD choosing the steps, 2 runs (149 atoms): 1,612 to 2,247 s each on 16 vCPUs (Intel Xeon).", "r²SCAN+rVV10 relaxation of a molecule in the DFT code, with the learned potential PET-MAD choosing the steps, 2 runs (14 atoms): 40 to 101 s each on 8 vCPUs (AMD EPYC, Intel Xeon).", "r²SCAN+rVV10 single point of a molecule in the DFT code, with a search for lower electronic states, 2 runs (14 atoms): 39 to 168 s each on 8 vCPUs (AMD EPYC, Intel Xeon).", "rev-vdW-DF2 single point of a molecule in the DFT code, with a search for lower electronic states, 2 runs (14 atoms): 23 to 31 s each on 8 vCPUs (AMD EPYC).", "optB88-vdW single point of a molecule in the DFT code, with a search for lower electronic states, 2 runs (14 atoms): 25 to 52 s each on 8 vCPUs (AMD EPYC, Intel Xeon).", "HSE06-D3(BJ) single point of a molecule in the DFT code, with a search for lower electronic states, 2 runs (14 atoms): 28 to 39 s each on 8 vCPUs (AMD EPYC).", "ωB97M-V single point of a molecule in the DFT code, with a search for lower electronic states, 2 runs (14 atoms): 84 to 92 s each on 8 vCPUs (AMD EPYC).", "rev-vdW-DF2 single point, with a search for lower electronic states (149 atoms): 222 s on 16 vCPUs (Intel Xeon).", "optB88-vdW single point, with a search for lower electronic states (149 atoms): 82 s on 16 vCPUs (AMD EPYC).", "HSE06-D3(BJ) single point, with a search for lower electronic states (149 atoms): 662 s on 16 vCPUs (Intel Xeon).", "ωB97M-V single point, with a search for lower electronic states (149 atoms): 2,154 s on 16 vCPUs (Intel Xeon).", "rev-vdW-DF2 single points on 3 structures in the DFT code, with a search for lower electronic states, 2 runs (149 atoms): 525 to 1,883 s each on 16 vCPUs (Intel Xeon).", "optB88-vdW single points on 3 structures in the DFT code, with a search for lower electronic states, 2 runs (149 atoms): 277 to 457 s each on 16 vCPUs (Intel Xeon).", "HSE06-D3(BJ) single points on 3 structures in the DFT code, with a search for lower electronic states, 2 runs (149 atoms): 1,814 to 2,255 s each on 16 vCPUs (AMD EPYC, Intel Xeon).", "ωB97M-V single points on 3 structures in the DFT code, with a search for lower electronic states, 2 runs (149 atoms): 9,223 to 17,868 s each on 16 vCPUs (Intel Xeon).", "r²SCAN+rVV10 force constants by finite differences in the DFT code, 3 runs (149 atoms): 2,303 to 4,054 s each on 16 vCPUs (AMD EPYC, Intel Xeon).", "r²SCAN+rVV10 force constants by finite differences in the DFT code (14 atoms): 461 s on 8 vCPUs (AMD EPYC)."]}